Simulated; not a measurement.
{"formula": "Sr6Fe(CN2)2N3", "space_group": "P2_12_12", "property": "lattice thermal conductivity", "of": {"temperature_K": 300}, "method": {"name": "the phonons' Boltzmann equation with three-phonon, four-phonon and isotope scattering but none by spins, and wave-like tunnelling between branches, on forces from r²SCAN", "program": "The DFT code, phono3py 4.13 and FourPhonon 1.3, with our own scripts for the force constants", "known_error": "In our test of r²SCAN near 300 K on 7 crystals with such strongly damped phonons, it was typically a factor of 1.4 from the measured value, and mostly too low. None of those was a metal or a magnet, or held hydrogen."}, "notes": ["The conductivity is a mean over directions, for the perfect lattice as it is at 0 K, whether or not that survives to this temperature.", "The force constants were fitted to the forces in 36 randomly displaced supercells, with Born charges found by perturbation theory with PBEsol+U, on the crystal as relaxed in that, with a U of 3.5 eV on Fe.", "The strongest bonds set the cubic forces' share, which says little of a loosely held atom.", "The carriers' medians are weighted by the heat that each mode carries, and that of the free path needn't be the product of the other two. These medians follow whichever modes still carry the heat, so more scattering can raise them.", "The carriers' speed along a direction is only its part that way, and the figures that name no direction are of the mean.", "Branches are counted from the lowest at each wavevector.", "The phonons' mesh has 165 wavevectors, and a listed mode's share of the heat is that of all its equivalent wavevectors together. The modes nearest Γ also stand for the longer waves that the mesh misses, so their shares, and those of the lowest frequencies, depend on the mesh. The four-phonon rates are sampled at random, so the lifetime and share of a mode that is scattered mostly that way can be far off.", "Tunnelling between branches is in the conductivity, and is left out of the shares of the heat and of the medians.", "An element's sites are numbered in the order in which the structure lists them.", "The heat capacity and the diffusivity too are the vibrations' alone.", "Wavevectors q are in the reciprocal axes of the conventional cell.", "The remaining notes are on the crystal's structure and ground state.", "r²SCAN can choose the wrong magnetic order, or give one to a crystal that really has none."], "caution": "Some of these results are doubtful; see the notes after them.", "structure": {"cell": {"a": 9.91, "b": 14.722, "c": 3.851}, "sites": [["Sr", "4c", 0.0712, 0.3903, 0.4457], ["Sr", "4c", 0.099, 0.8333, 0.9858], ["Sr", "4c", 0.244, 0.5572, 0.9459], ["Fe", "2a", 0, 0, 0.5181], ["C", "4c", 0.2266, 0.2195, 0.6794], ["N", "2b", 0, 0.5, 0.9384], ["N", "4c", 0.1333, 0.2484, 0.8591], ["N", "4c", 0.1681, 0.9448, 0.5221], ["N", "4c", 0.1712, 0.6922, 0.4713]], "relaxed_in": "r²SCAN", "starting_structure": "a measured one from the Crystallography Open Database"}, "values": {"conductivity_W_per_m_K": 1.6, "conductivity_by_axis_W_per_m_K": {"a": 1.6, "b": 1.0, "c": 2.2}, "isotopically_pure_conductivity_W_per_m_K": 1.6, "conductivity_in_100_nm_grains_W_per_m_K": 1.4, "conductivity_by_axis_within_one_100_nm_grain_W_per_m_K": {"a": 1.4, "b": 0.86, "c": 2.0}, "frequency_below_which_heat_is_carried_in_100_nm_grains_cm-1": {"50%": 58, "90%": 186}, "percent_of_heat_by_the_lowest_three_branches_in_100_nm_grains": 45, "lattice_thermal_diffusivity_mm2_per_s": 0.87, "isochoric_heat_capacity_MJ_per_m3_K": 1.88, "heat_carriers": {"median_free_path_nm": 11, "median_speed_km_per_s": 2.4, "median_lifetime_ps": 4.4, "percent_of_heat_capacity_that_carries_half_the_heat": 1.1}, "heat_carriers_along_the_best_direction": {"median_speed_km_per_s": 1.8, "median_lifetime_ps": 2.9, "percent_of_heat_capacity_that_carries_half_the_heat": 1.9}, "heat_carriers_along_the_worst_direction": {"median_speed_km_per_s": 1.7, "median_lifetime_ps": 7.2, "percent_of_heat_capacity_that_carries_half_the_heat": 0.24}, "frequency_below_which_heat_is_carried_cm-1": {"50%": 49, "90%": 155}, "percent_of_heat_by_frequency_cm-1": {"0 to 50": 51, "50 to 100": 29, "100 to 150": 9, "150 to 200": 2, "200 to 250": 0, "250 to 300": 1, "300 to 350": 3, "over 350": 4}, "percent_of_heat_by_branch": {"1": 13, "2": 26, "3": 13, "4": 7, "5": 8, "6": 3, "7 to 96": 31}, "modes_that_carry_the_most_heat": [{"branch": 3, "at": "q = (0, 0, 1/11)", "equivalent_wavevectors": 2, "frequency_cm-1": 37, "speed_km_per_s": 4.6, "lifetime_ps": 12, "percent_of_heat": 3.5}, {"branch": 3, "at": "q = (1/5, 0, 0)", "equivalent_wavevectors": 2, "frequency_cm-1": 36, "speed_km_per_s": 5.1, "lifetime_ps": 11, "percent_of_heat": 3.3}, {"branch": 2, "at": "q = (0, 1/3, 1/11)", "equivalent_wavevectors": 4, "frequency_cm-1": 29, "speed_km_per_s": 2.5, "lifetime_ps": 21, "percent_of_heat": 3.2}, {"branch": 5, "at": "q = (1/5, 1/3, 0)", "equivalent_wavevectors": 4, "frequency_cm-1": 49, "speed_km_per_s": 4.2, "lifetime_ps": 7.6, "percent_of_heat": 3.0}, {"branch": 2, "at": "q = (1/5, 1/3, 0)", "equivalent_wavevectors": 4, "frequency_cm-1": 28, "speed_km_per_s": 2.7, "lifetime_ps": 17, "percent_of_heat": 2.8}, {"branch": 2, "at": "q = (0, 0, 1/11)", "equivalent_wavevectors": 2, "frequency_cm-1": 20, "speed_km_per_s": 2.7, "lifetime_ps": 25, "percent_of_heat": 2.6}, {"branch": 2, "at": "q = (1/5, 1/3, 1/11)", "equivalent_wavevectors": 8, "frequency_cm-1": 35, "speed_km_per_s": 2.6, "lifetime_ps": 9.0, "percent_of_heat": 2.5}, {"branch": 2, "at": "q = (1/5, 0, 1/11)", "equivalent_wavevectors": 4, "frequency_cm-1": 30, "speed_km_per_s": 2.8, "lifetime_ps": 13, "percent_of_heat": 2.2}], "heat_capacity_weighted_anharmonic_linewidth_percent_of_frequency": 4.0, "that_linewidth_without_four_phonon_scattering_percent": 2.6, "cubic_forces_at_classical_thermal_displacements_percent_of_harmonic": 18, "four_phonon_percent_of_heat_carrying_phonons_scattering": 19, "tunnelling_percent_of_conductivity": 22}, "ground_state": {"method": "r²SCAN", "program": "dft", "energy_above_hull_meV_per_atom": 0, "magnetic_order": "antiferromagnetic", "kind_of_order_is_decided_in_this_method": false}, "notes_on_the_results": {"notes": ["The forces are those of the antiferromagnetic state that was calculated, at 0 K. Its spins then have less symmetry than the crystal, so the fit averages the force constants over their domains, and misses the harmonic forces by 0.4%. Heat that the spins carry is left out, and so is their scattering of phonons. That scattering would lower the lattice's part, above all where the spins are disordered. In our test at 300 K, MnF₂, MnO and MnTe, and NiO and Fe₂O₃ with a U, came out at 0.7 to 1.4 times their measured conductivities, but Cr₂O₃ at 3.4 times.", "The conductivity would be 20% higher without four-phonon scattering, and 1% lower in the relaxation-time approximation.", "Our own correction for the longest sound waves, which phono3py's mesh samples poorly, gives 12% of the conductivity.", "The grains' walls are taken to scatter every phonon. The conductivity in grains includes 0.36 W/(m K) of tunnelling, which was calculated again with the walls' scattering added to the modes' widths. The values by axis within one grain include tunnelling.", "Tunnelling isn't calculated again for the mean values without four-phonon scattering and with one isotope of each element, but is held at 0.36 W/(m K).", "By the fitted force constants, the lowest optical mode at Γ is 37 cm⁻¹, moving the atoms mostly along c, with 82% of its kinetic energy on Sr (34% on Sr1 and 27% on Sr3); and the lowest mode of the waves that double the cell, at q = (0, 1/2, 0), is 24 cm⁻¹, moving the atoms mostly along c, with 78% of its kinetic energy on Sr (29% on Sr1 and 25% on Sr3) and 12% on N. Under 40 cm⁻¹ the fit can be off by tens of cm⁻¹, and can hide a weak instability. A mode can be low because its atoms are heavy, so these shares needn't show which atom is held most loosely. But a separate calculation by frozen waves gave 28i cm⁻¹ for the lowest optical mode at Γ and 108i cm⁻¹ for the lowest mode of the waves that double the cell. So at least one of the two calculations is off there, and the conductivity may be too.", "At 300 K its phonons are strongly damped. Heat then also shifts their frequencies, which is left out, and can change the value by a third or more.", "The widths and the four-phonon share may be too high, and the conductivity too low, since the crystal has stiff bonds, with phonons up to 2051 cm⁻¹, and where such bonds swing, as in a molecular ion, this method can overstate four-phonon scattering.", "The fitted force constants give no imaginary phonon.", "Its harmonic spectrum, by frozen waves, leaves it unsettled whether any mode is imaginary. The lowest came out at 108i cm⁻¹ at q = (1/2, 1/2, 0). Harmonic force constants are symmetric, but those from this crystal's frozen waves depart from that by up to 1.2 eV/Å², where under 0.01 is usual. So the waves' forces are unsound, perhaps because the electrons didn't keep one state as the atoms moved, and they don't show whether the crystal would distort. The same may have spoilt the numbers here.", "The remaining notes are on the crystal's structure and ground state.", "Without a U, the gap in r²SCAN of a compound with moments on an open d shell can be several times too narrow."]}, "run_times": {"this_property": ["Drawing of randomly displaced supercells: 5 s on 4 vCPUs (AMD EPYC).", "r²SCAN single point, 6 runs (spin-polarised): from 14 min (192 atoms, 4 k-points) to 35 min (192 atoms, 2×2×2 k-mesh) on 16 vCPUs (AMD EPYC), summing to 2.0 h.", "r²SCAN single point, 2 runs (320 atoms, 2×2×2 k-mesh, spin-polarised): 46 to 57 min each on 32 vCPUs (Intel Xeon).", "r²SCAN single point, 32 runs (spin-polarised): from 8.0 min (192 atoms, 4 k-points) to 37 min (256 atoms, 4 k-points) on 16 vCPUs (AMD EPYC), summing to 11 h.", "PBEsol+U single point, 3 runs (64 atoms, spin-polarised): from 45 s (10 k-points) to 2.2 min (40 k-points) on 16 vCPUs (AMD EPYC), summing to 4.2 min.", "PBEsol+U search for the lowest filling of the orbitals (64 atoms, 4 k-points, spin-polarised, light settings): 10 min on 16 vCPUs (AMD EPYC).", "PBEsol+U relaxation (64 atoms, 10 k-points, spin-polarised, 6 steps): 3.6 min on 16 vCPUs (AMD EPYC).", "PBEsol+U single point with band energies, 2 runs (64 atoms, 40 k-points, spin-polarised): 2.4 min (bands at 20 k-points) and 3.0 min (bands at 33 k-points) on 16 vCPUs (AMD EPYC).", "PBEsol+U DFPT permittivity and Born charges with their ground state (64 atoms, 24 k-points, spin-polarised): 3.4 h on 32 vCPUs (Intel Xeon).", "phono3py and FourPhonon, phonon Boltzmann transport with three-phonon scattering and randomly sampled four-phonon processes, after a fit of force constants to given forces (32 atoms, 165 three-phonon q-points): 10 min on 16 vCPUs (AMD EPYC).", "Together these used 386 vCPU-hours."]}}